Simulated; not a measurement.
{"formula": "FrY3F10", "space_group": "Fm-3m", "property": "refractive index and optical absorption", "method": {"name": "r²SCAN with spin–orbit coupling, by independent particles, with the shift that would give HSE06's gap without the coupling, and without excitons, local fields or phonons", "program": "dft", "known_error": "In our tests it missed 15 measured gaps of compounds of Tl, Pb or Bi by 0.4 eV on average, mostly too low, and eight refractive indices were 4% too high."}, "notes": ["Each transition is smeared by 0.1 eV, which limits how well an onset is placed.", "The onsets rest on HSE06's gap, which is too narrow in such halides, and leave out excitons, which lower a real edge and so take back part of that error. In our tests on five, that gap lay from 1.5 eV under the measured edge of absorption to 0.3 above it.", "The remaining notes are on the crystal's structure and ground state.", "Nearly all the compounds of Fr from which the hull is built are copies of like elements' compounds, so a missing competing phase is likelier than usual.", "The gap of a halide in r²SCAN is typically 25 to 35% too narrow, by our tests.", "With spin–orbit coupling a gap in r²SCAN is usually too narrow, so it needn't be nearer the real one than the gap without."], "structure": {"cell": {"a": 11.733}, "sites": [["Fr", "8c", 0.25, 0.25, 0.25], ["Y", "24e", 0.2598, 0, 0], ["F", "32f", 0.3924, 0.3924, 0.3924], ["F", "48h", 0, 0.1638, 0.1638]], "relaxed_in": "r²SCAN", "starting_structure": "a guess, made by putting other elements into another crystal's structure, with its cell estimated from like compounds, by learned potentials and a fit to DFT's volumes"}, "values": {"refractive_index_at_long_wavelengths": 1.57, "electronic_permittivity": 2.46, "refractive_index_at_589_nm": 1.58, "abbe_number": 93, "onset_of_direct_absorption_at_1_per_μm_eV": 8.69, "onset_above_band_gap_eV": 0.09, "onset_of_direct_absorption_at_10_per_μm_eV": 9.96, "direct_absorption_at_589_nm_per_μm": 0, "efficiency_of_an_ideal_solar_cell_0.5_μm_thick_by_direct_absorption_percent": 0.0}, "ground_state": {"method": "r²SCAN", "program": "dft", "energy_above_hull_meV_per_atom": 0, "magnetic_order": "none"}, "notes_on_the_results": {"notes": ["Every transition is moved up by 1.35 eV, which without the coupling would make the least direct gap 9.21 eV, as in HSE06. The coupling narrows r²SCAN's least direct gap by 0.52 eV, to 7.34 eV, which the shift makes 8.69 eV. It narrows r²SCAN's band gap by 0.54 eV, and the same change turns the 9.14 eV in HSE06 into 8.59 eV.", "Up to 16 eV, the mean ε₂, smoothed by 0.1 eV, has peaks of 4.7 at 12.8 eV and 4.6 at 13.8 eV.", "Without the coupling, by the same functional and shift, absorption would reach 1 per μm at 9.21 eV, which is 0.07 eV above its band gap of 9.14 eV; the index at 589 nm would be 1.58; the Abbe number would be 94.3; a film's efficiency would be 0.0%.", "HSE06's own gap with the coupling is 8.43 eV, where this spectrum takes 8.59."]}, "run_times": {"this_property": ["r²SCAN single point (28 atoms, 3×3×3 k-mesh): 9 s on 4 vCPUs (Intel Xeon).", "HSE06 single point with band energies (28 atoms, 16 k-points, bands at 3 k-points): 16 s on 32 vCPUs (Intel Xeon).", "r²SCAN+SOC single point with band energies (28 atoms, 3×3×3 k-mesh, with a search for the band edges over many further k-points): 6.1 min on 16 vCPUs (Intel Xeon).", "r²SCAN+SOC single point with independent-particle optics (28 atoms, 4×4×4 k-mesh, 20×20×20 k-mesh for the optics, 268 empty bands): 2.1 h on 32 vCPUs (Intel Xeon).", "r²SCAN single point with independent-particle optics (28 atoms, 4×4×4 k-mesh, 20×20×20 k-mesh for the optics, 134 empty bands): 13 min on 16 vCPUs (Intel Xeon).", "r²SCAN single point with independent-particle optics (28 atoms, 4×4×4 k-mesh, 134 empty bands, k·p interpolation between the k-points): 13 min on 4 vCPUs (Intel Xeon).", "Together these used 75 vCPU-hours."]}}